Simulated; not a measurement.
{"material": "amorphous Al₂Hf₂O₇ on GaN", "family": "amorphous insulators on GaN and silicon carbide", "design": {"channel": "GaN", "host": "Hf", "guest": "Al", "share": 0.5, "nitrogen": 0}, "what": "one periodic stack of amorphous Al₂Hf₂O₇ and GaN(0001), with two interfaces", "formula": "Al20Ga120Hf20H18N120O79", "method": "Quenched from the melt with the learned potential PET-MAD, and partly relaxed in r²SCAN with the channel's inner planes held. The barriers use this stack's line-up, HSE06 edges for the channel, and dielectric-dependent PBE0 edges for the vibrating glass. The channel is two mirrored halves, whose backs are capped with hydrogen and face each other across a gap.", "check_against_measurements": {"summary": "Barriers for holes were compared with 18 photoemission values from three groups, mostly of simple oxides on GaN. A change of insulator within one group's values was 0.63 eV off, against 1.03 eV for predicting no change, but among the metal oxides alone it was hardly better than predicting no change. Barriers for electrons failed the same check (1.6 eV off, no better than no change), and oxynitrides, the interface's own dipole and the other properties are unchecked.", "properties": {"barrier for holes": {"bar": "missed, with an error in a change of 0.63 eV, where 0.5 was allowed and predicting no change gives 1.03", "least_change_taken_as_resolved": "0.65 eV"}}, "failed": {"barrier for electrons": "an error in a change of 1.63 eV, against a bar of 0.50 and 1.60 for predicting no change"}}, "known_limit": "Against 12 measured cases on GaN and SiC, ten of this method's conduction edges were within about 0.8 eV, as often high as low. MgO's was about 3 eV too low, and that of an oxide of Al and Ti 1.5 eV too high. So a change in the barrier for electrons between insulators was no better than predicting none.", "caveats": ["By our own rule, a cell is partly crystallised if its cations' strongest Bragg peak is over half a perfect crystal's. Glassy ones have 0.15 to 0.4 of it, and some lie between.", "The hybrid's gaps of these glasses can miss those of real films by about 2 eV either way. Silica's is 9.9 eV against a measured 8.9 (Afanas'ev and Stesmans, 2000), and MgO's barriers on GaN are 2.3 eV for holes and 0.1 for electrons, against a measured 1.2 and 2.8 (Supardan and colleagues, 2019)."], "against_photoemission": "This very pair wasn't compared. In the check's Al₂O₃ on GaN, the insulator's conduction edge over the channel's valence edge is 0.13 eV above the median of 3 series of measurements (whose values span 0.8 eV), and the barrier for holes is within 0.1 eV of the median of 2 series of measurements (whose values span 0.8 eV). In the check's Al₀.₆₄Ti₀.₃₆O₁.₆₈ on GaN, the insulator's conduction edge over the channel's valence edge is 1.55 eV above one group's measured value, and the barrier for holes is 0.66 eV above one group's measured value. In the check's HfO₂ on GaN, the barrier for holes is 0.31 eV above the median of 2 series of measurements (whose values span 1.3 eV). This design may miss by another amount.", "quench_ps": 13.8, "partly_crystallised": false, "strongest_bragg_peak_of_the_cations": 0.16, "barriers_ev": {"electrons": 2.666, "holes": 0.822}, "r2scan_gap_at_one_k_point_ev": 2.146, "largest_force_left_ev_angstrom": 0.022, "structure_from_learned_potential": {"lattice_angstrom": [[9.567, 5.524, 0.0], [-9.567, 5.524, 0.0], [0.0, 0.0, 44.145]], "sites_fractional": [["Ga", 0.9974, 0.4983, 0.6342], ["Ga", 0.1639, 0.834, 0.6359], ["Ga", 0.9958, 0.9973, 0.6326], ["Ga", 0.161, 0.3256, 0.6354], ["Ga", 0.3258, 0.6637, 0.6354], ["Ga", 0.3304, 0.1667, 0.6364], ["Ga", 0.4915, 0.4996, 0.6378], ["Ga", 0.663, 0.8307, 0.6321], ["Ga", 0.498, 0.9983, 0.6354], ["Ga", 0.66, 0.3347, 0.6368], ["Ga", 0.8312, 0.6662, 0.6341], ["Ga", 0.8292, 0.1637, 0.6365], ["N", 0.1618, 0.6657, 0.6205], ["N", 0.3336, 0.0026, 0.6213], ["N", 0.1642, 0.163, 0.6202], ["N", 0.3256, 0.4965, 0.6217], ["N", 0.4947, 0.8297, 0.6203], ["N", 0.4948, 0.335, 0.6217], ["N", 0.6607, 0.6605, 0.621], ["N", 0.8303, 0.0007, 0.6196], ["N", 0.6641, 0.1685, 0.6225], ["N", 0.829, 0.4981, 0.6212], ["N", 0.9977, 0.831, 0.62], ["N", 0.9957, 0.3292, 0.6211], ["Ga", 0.1662, 0.6669, 0.5767], ["Ga", 0.3335, 0.0008, 0.5771], ["Ga", 0.1672, 0.1667, 0.5764], ["Ga", 0.3327, 0.4996, 0.5772], ["Ga", 0.4987, 0.8327, 0.5763], ["Ga", 0.4992, 0.3337, 0.5774], ["Ga", 0.6654, 0.6647, 0.5766], ["Ga", 0.8333, 0.001, 0.5759], ["Ga", 0.6665, 0.1673, 0.5774], ["Ga", 0.8326, 0.4994, 0.5768], ["Ga", 0.0002, 0.8327, 0.5762], ["Ga", 0.9995, 0.3325, 0.5769], ["N", 0.0, 0.5, 0.5622], ["N", 0.1667, 0.8333, 0.5622], ["N", 0.0, 0.0, 0.5622], ["N", 0.1667, 0.3333, 0.5622], ["N", 0.3333, 0.6667, 0.5622], ["N", 0.3333, 0.1667, 0.5622], ["N", 0.5, 0.5, 0.5622], ["N", 0.6667, 0.8333, 0.5622], ["N", 0.5, 0.0, 0.5622], ["N", 0.6667, 0.3333, 0.5622], ["N", 0.8333, 0.6667, 0.5622], ["N", 0.8333, 0.1667, 0.5622], ["Ga", 0.0, 0.5, 0.5179], ["Ga", 0.1667, 0.8333, 0.5179], ["Ga", 0.0, 0.0, 0.5179], ["Ga", 0.1667, 0.3333, 0.5179], ["Ga", 0.3333, 0.6667, 0.5179], ["Ga", 0.3333, 0.1667, 0.5179], ["Ga", 0.5, 0.5, 0.5179], ["Ga", 0.6667, 0.8333, 0.5179], ["Ga", 0.5, 0.0, 0.5179], ["Ga", 0.6667, 0.3333, 0.5179], ["Ga", 0.8333, 0.6667, 0.5179], ["Ga", 0.8333, 0.1667, 0.5179], ["N", 0.1667, 0.6667, 0.5034], ["N", 0.3333, 1.0, 0.5034], ["N", 0.1667, 0.1667, 0.5034], ["N", 0.3333, 0.5, 0.5034], ["N", 0.5, 0.8333, 0.5034], ["N", 0.5, 0.3333, 0.5034], ["N", 0.6667, 0.6667, 0.5034], ["N", 0.8333, 1.0, 0.5034], ["N", 0.6667, 0.1667, 0.5034], ["N", 0.8333, 0.5, 0.5034], ["N", 0.0, 0.8333, 0.5034], ["N", 1.0, 0.3333, 0.5034], ["Ga", 0.1667, 0.6667, 0.4591], ["Ga", 0.3333, 1.0, 0.4591], ["Ga", 0.1667, 0.1667, 0.4591], ["Ga", 0.3333, 0.5, 0.4591], ["Ga", 0.5, 0.8333, 0.4591], ["Ga", 0.5, 0.3333, 0.4591], ["Ga", 0.6667, 0.6667, 0.4591], ["Ga", 0.8333, 1.0, 0.4591], ["Ga", 0.6667, 0.1667, 0.4591], ["Ga", 0.8333, 0.5, 0.4591], ["Ga", 0.0, 0.8333, 0.4591], ["Ga", 1.0, 0.3333, 0.4591], ["N", 0.0, 0.5, 0.4446], ["N", 0.1667, 0.8333, 0.4446], ["N", 0.0, 0.0, 0.4446], ["N", 0.1667, 0.3333, 0.4446], ["N", 0.3333, 0.6667, 0.4446], ["N", 0.3333, 0.1667, 0.4446], ["N", 0.5, 0.5, 0.4446], ["N", 0.6667, 0.8333, 0.4446], ["N", 0.5, 0.0, 0.4446], ["N", 0.6667, 0.3333, 0.4446], ["N", 0.8333, 0.6667, 0.4446], ["N", 0.8333, 0.1667, 0.4446], ["Ga", 0.0, 0.5, 0.4002], ["Ga", 0.1667, 0.8333, 0.4002], ["Ga", 0.0, 0.0, 0.4002], ["Ga", 0.1667, 0.3333, 0.4002], ["Ga", 0.3333, 0.6667, 0.4002], ["Ga", 0.3333, 0.1667, 0.4002], ["Ga", 0.5, 0.5, 0.4002], ["Ga", 0.6667, 0.8333, 0.4002], ["Ga", 0.5, 0.0, 0.4002], ["Ga", 0.6667, 0.3333, 0.4002], ["Ga", 0.8333, 0.6667, 0.4002], ["Ga", 0.8333, 0.1667, 0.4002], ["N", 0.1667, 0.6667, 0.3857], ["N", 0.3333, 1.0, 0.3857], ["N", 0.1667, 0.1667, 0.3857], ["N", 0.3333, 0.5, 0.3857], ["N", 0.5, 0.8333, 0.3857], ["N", 0.5, 0.3333, 0.3857], ["N", 0.6667, 0.6667, 0.3857], ["N", 0.8333, 1.0, 0.3857], ["N", 0.6667, 0.1667, 0.3857], ["N", 0.8333, 0.5, 0.3857], ["N", 0.0, 0.8333, 0.3857], ["N", 1.0, 0.3333, 0.3857], ["H", 0.3333, 1.0, 0.3626], ["H", 0.1667, 0.1667, 0.3626], ["H", 0.3333, 0.5, 0.3626], ["H", 0.5, 0.8333, 0.3626], ["H", 0.6667, 0.6667, 0.3626], ["H", 0.6667, 0.1667, 0.3626], ["H", 0.8333, 0.5, 0.3626], ["H", 0.0, 0.8333, 0.3626], ["H", 1.0, 0.3333, 0.3626], ["Ga", 0.0026, 0.5026, 0.0019], ["Ga", 0.1736, 0.8421, 0.0011], ["Ga", 0.0032, 0.0116, 0.9982], ["Ga", 0.1722, 0.3397, 0.9995], ["Ga", 0.3377, 0.6718, 0.0016], ["Ga", 0.3389, 0.1648, 0.9991], ["Ga", 0.4958, 0.4975, 0.0014], ["Ga", 0.6695, 0.8358, 0.0009], ["Ga", 0.5031, 0.9978, 0.9985], ["Ga", 0.6702, 0.3381, 0.0006], ["Ga", 0.8409, 0.6724, 0.0019], ["Ga", 0.8364, 0.1714, 0.9992], ["N", 0.1695, 0.6718, 0.0146], ["N", 0.3399, 0.0023, 0.015], ["N", 0.1731, 0.171, 0.0127], ["N", 0.3336, 0.503, 0.0159], ["N", 0.5055, 0.8361, 0.0156], ["N", 0.5015, 0.3329, 0.015], ["N", 0.6685, 0.6661, 0.0135], ["N", 0.8357, 0.0046, 0.0143], ["N", 0.6681, 0.1681, 0.0132], ["N", 0.8357, 0.5042, 0.0156], ["N", 0.0057, 0.8446, 0.0145], ["N", 0.0035, 0.3361, 0.0148], ["Ga", 0.1672, 0.6674, 0.059], ["Ga", 0.3349, 0.0007, 0.0589], ["Ga", 0.1678, 0.1672, 0.058], ["Ga", 0.3329, 0.5, 0.0594], ["Ga", 0.5007, 0.8341, 0.0592], ["Ga", 0.5, 0.3327, 0.0589], ["Ga", 0.6665, 0.6664, 0.0588], ["Ga", 0.834, 0.001, 0.0586], ["Ga", 0.6666, 0.1662, 0.0581], ["Ga", 0.8333, 0.5002, 0.0595], ["Ga", 0.0014, 0.8357, 0.0589], ["Ga", 0.0006, 0.3333, 0.0589], ["N", 0.0, 0.5, 0.0733], ["N", 0.1667, 0.8333, 0.0733], ["N", 0.0, 0.0, 0.0733], ["N", 0.1667, 0.3333, 0.0733], ["N", 0.3333, 0.6667, 0.0733], ["N", 0.3333, 0.1667, 0.0733], ["N", 0.5, 0.5, 0.0733], ["N", 0.6667, 0.8333, 0.0733], ["N", 0.5, 0.0, 0.0733], ["N", 0.6667, 0.3333, 0.0733], ["N", 0.8333, 0.6667, 0.0733], ["N", 0.8333, 0.1667, 0.0733], ["Ga", 0.0, 0.5, 0.1177], ["Ga", 0.1667, 0.8333, 0.1177], ["Ga", 0.0, 0.0, 0.1177], ["Ga", 0.1667, 0.3333, 0.1177], ["Ga", 0.3333, 0.6667, 0.1177], ["Ga", 0.3333, 0.1667, 0.1177], ["Ga", 0.5, 0.5, 0.1177], ["Ga", 0.6667, 0.8333, 0.1177], ["Ga", 0.5, 0.0, 0.1177], ["Ga", 0.6667, 0.3333, 0.1177], ["Ga", 0.8333, 0.6667, 0.1177], ["Ga", 0.8333, 0.1667, 0.1177], ["N", 0.1667, 0.6667, 0.1322], ["N", 0.3333, 1.0, 0.1322], ["N", 0.1667, 0.1667, 0.1322], ["N", 0.3333, 0.5, 0.1322], ["N", 0.5, 0.8333, 0.1322], ["N", 0.5, 0.3333, 0.1322], ["N", 0.6667, 0.6667, 0.1322], ["N", 0.8333, 1.0, 0.1322], ["N", 0.6667, 0.1667, 0.1322], ["N", 0.8333, 0.5, 0.1322], ["N", 0.0, 0.8333, 0.1322], ["N", 1.0, 0.3333, 0.1322], ["Ga", 0.1667, 0.6667, 0.1765], ["Ga", 0.3333, 1.0, 0.1765], ["Ga", 0.1667, 0.1667, 0.1765], ["Ga", 0.3333, 0.5, 0.1765], ["Ga", 0.5, 0.8333, 0.1765], ["Ga", 0.5, 0.3333, 0.1765], ["Ga", 0.6667, 0.6667, 0.1765], ["Ga", 0.8333, 1.0, 0.1765], ["Ga", 0.6667, 0.1667, 0.1765], ["Ga", 0.8333, 0.5, 0.1765], ["Ga", 0.0, 0.8333, 0.1765], ["Ga", 1.0, 0.3333, 0.1765], ["N", 0.0, 0.5, 0.191], ["N", 0.1667, 0.8333, 0.191], ["N", 0.0, 0.0, 0.191], ["N", 0.1667, 0.3333, 0.191], ["N", 0.3333, 0.6667, 0.191], ["N", 0.3333, 0.1667, 0.191], ["N", 0.5, 0.5, 0.191], ["N", 0.6667, 0.8333, 0.191], ["N", 0.5, 0.0, 0.191], ["N", 0.6667, 0.3333, 0.191], ["N", 0.8333, 0.6667, 0.191], ["N", 0.8333, 0.1667, 0.191], ["Ga", 0.0, 0.5, 0.2353], ["Ga", 0.1667, 0.8333, 0.2353], ["Ga", 0.0, 0.0, 0.2353], ["Ga", 0.1667, 0.3333, 0.2353], ["Ga", 0.3333, 0.6667, 0.2353], ["Ga", 0.3333, 0.1667, 0.2353], ["Ga", 0.5, 0.5, 0.2353], ["Ga", 0.6667, 0.8333, 0.2353], ["Ga", 0.5, 0.0, 0.2353], ["Ga", 0.6667, 0.3333, 0.2353], ["Ga", 0.8333, 0.6667, 0.2353], ["Ga", 0.8333, 0.1667, 0.2353], ["N", 0.1667, 0.6667, 0.2498], ["N", 0.3333, 1.0, 0.2498], ["N", 0.1667, 0.1667, 0.2498], ["N", 0.3333, 0.5, 0.2498], ["N", 0.5, 0.8333, 0.2498], ["N", 0.5, 0.3333, 0.2498], ["N", 0.6667, 0.6667, 0.2498], ["N", 0.8333, 1.0, 0.2498], ["N", 0.6667, 0.1667, 0.2498], ["N", 0.8333, 0.5, 0.2498], ["N", 0.0, 0.8333, 0.2498], ["N", 1.0, 0.3333, 0.2498], ["H", 0.3333, 1.0, 0.2729], ["H", 0.1667, 0.1667, 0.2729], ["H", 0.3333, 0.5, 0.2729], ["H", 0.5, 0.8333, 0.2729], ["H", 0.6667, 0.6667, 0.2729], ["H", 0.6667, 0.1667, 0.2729], ["H", 0.8333, 0.5, 0.2729], ["H", 0.0, 0.8333, 0.2729], ["H", 1.0, 0.3333, 0.2729], ["Al", 0.1153, 0.8163, 0.7413], ["O", 0.4506, 0.4793, 0.7375], ["Hf", 0.7736, 0.0948, 0.8213], ["Hf", 0.7038, 0.2367, 0.7576], ["O", 0.1042, 0.1976, 0.901], ["O", 0.0079, 0.176, 0.7284], ["Al", 0.3289, 0.834, 0.6913], ["Al", 0.5751, 0.57, 0.8977], ["Al", 0.1873, 0.4969, 0.7704], ["O", 0.2653, 0.3656, 0.8562], ["O", 0.7768, 0.4955, 0.8667], ["O", 0.9802, 0.3174, 0.9098], ["O", 0.8193, 0.1483, 0.6792], ["O", 0.6809, 0.5161, 0.7247], ["O", 0.4582, 0.4978, 0.6799], ["O", 0.701, 0.2716, 0.9005], ["Hf", 0.1955, 0.6572, 0.8832], ["O", 0.0862, 0.4748, 0.8598], ["O", 0.3505, 0.6595, 0.7603], ["O", 0.6671, 0.3552, 0.9587], ["O", 0.8426, 0.6833, 0.6771], ["O", 0.6475, 0.3654, 0.678], ["O", 0.1734, 0.4701, 0.7256], ["O", 0.6007, 0.059, 0.8434], ["O", 0.7532, 0.679, 0.906], ["O", 0.4335, 0.3387, 0.7903], ["Hf", 0.7353, 0.3932, 0.8269], ["O", 0.9758, 0.6413, 0.7343], ["Al", 0.0226, 0.2149, 0.9368], ["O", 0.0787, 0.7817, 0.7811], ["O", 0.9867, 0.9766, 0.6745], ["Hf", 0.6686, 0.9744, 0.7029], ["O", 0.6135, 0.2001, 0.799], ["Hf", 0.4334, 0.4121, 0.8334], ["O", 0.4934, 0.7964, 0.7185], ["Hf", 0.8431, 0.3488, 0.9309], ["Al", 0.1373, 0.3689, 0.8824], ["O", 0.7889, 0.8892, 0.7242], ["Al", 0.0327, 0.4702, 0.8207], ["O", 0.4324, 0.0891, 0.9021], ["Hf", 0.4767, 0.9471, 0.8786], ["O", 0.8305, 0.166, 0.7765], ["O", 0.1065, 0.7565, 0.8572], ["Al", 0.432, 0.8529, 0.751], ["O", 0.1807, 0.8491, 0.9581], ["Al", 0.5476, 0.2629, 0.8875], ["O", 0.935, 0.5646, 0.8182], ["O", 0.3639, 0.6668, 0.9609], ["O", 0.2179, 0.5761, 0.8102], ["Al", 0.8347, 0.8322, 0.6904], ["O", 0.4783, 0.9503, 0.9579], ["O", 0.3215, 0.0445, 0.789], ["Al", 0.5159, 0.8032, 0.938], ["Al", 0.3529, 0.9786, 0.9368], ["Al", 0.3733, 0.1927, 0.767], ["O", 0.4926, 0.6333, 0.9206], ["Al", 0.0003, 0.181, 0.7696], ["O", 0.4512, 0.8961, 0.79], ["Hf", 0.8436, 0.8407, 0.9357], ["O", 0.9842, 0.5226, 0.9609], ["O", 0.7646, 0.7235, 0.7757], ["O", 0.2837, 0.1993, 0.7345], ["O", 0.5228, 0.2953, 0.8494], ["O", 0.1911, 0.8473, 0.6762], ["Al", 0.3307, 0.5121, 0.9402], ["Hf", 0.0319, 0.0461, 0.8694], ["Hf", 0.9109, 0.6865, 0.8758], ["O", 0.2883, 0.8523, 0.7307], ["O", 0.3784, 0.7468, 0.8576], ["Hf", 0.4833, 0.3504, 0.7064], ["O", 0.8963, 0.0843, 0.851], ["Hf", 0.4158, 0.72, 0.8131], ["O", 0.5911, 0.9089, 0.9056], ["O", 0.9828, 0.8969, 0.9012], ["O", 0.0394, 0.921, 0.7314], ["Hf", 0.7089, 0.7252, 0.8227], ["O", 0.2353, 0.5172, 0.9071], ["O", 0.309, 0.8298, 0.9098], ["O", 0.8368, 0.3428, 0.7232], ["O", 0.1717, 0.3524, 0.9573], ["O", 0.8936, 0.7195, 0.9598], ["O", 0.1264, 0.2831, 0.6767], ["O", 0.3433, 0.9549, 0.8404], ["O", 0.8968, 0.814, 0.8432], ["Hf", 0.9992, 0.3306, 0.7028], ["O", 0.6895, 0.8364, 0.6731], ["Hf", 0.1604, 0.8984, 0.8216], ["O", 0.5297, 0.2557, 0.7432], ["Al", 0.0338, 0.6895, 0.9458], ["O", 0.5664, 0.5945, 0.8587], ["O", 0.0202, 0.4764, 0.776], ["Hf", 0.3771, 0.5853, 0.7142], ["O", 0.7628, 0.4455, 0.7742], ["O", 0.6771, 0.836, 0.9584], ["O", 0.518, 0.3866, 0.9081], ["O", 0.975, 0.4744, 0.6758], ["O", 0.598, 0.0361, 0.7392], ["Al", 0.9502, 0.5877, 0.7768], ["Al", 0.4651, 0.0446, 0.8117], ["O", 0.9509, 0.0141, 0.7832], ["Hf", 0.1332, 0.1203, 0.7043], ["O", 0.0105, 0.6298, 0.9087], ["Al", 0.8857, 0.8841, 0.7564], ["O", 0.1597, 0.0598, 0.8385], ["O", 0.3758, 0.1497, 0.9574], ["O", 0.323, 0.1908, 0.6782], ["O", 0.6506, 0.866, 0.8185], ["O", 0.8621, 0.2054, 0.9578], ["O", 0.4919, 0.5937, 0.8033], ["O", 0.4422, 0.44, 0.9616], ["O", 0.4998, 0.9677, 0.6771], ["O", 0.9803, 0.0384, 0.9555], ["Al", 0.5, 0.3283, 0.9463], ["O", 0.8657, 0.3078, 0.8275], ["Hf", 0.8377, 0.5175, 0.7026], ["Hf", 0.609, 0.5093, 0.7687], ["O", 0.314, 0.6709, 0.6773], ["O", 0.6621, 0.5225, 0.8146], ["O", 0.1472, 0.3284, 0.7817]]}, "structure_after_r2scan": {"lattice_angstrom": [[9.567, 5.524, 0.0], [-9.567, 5.524, 0.0], [0.0, 0.0, 44.145]], "sites_fractional": [["Ga", 0.9976, 0.4977, 0.6343], ["Ga", 0.164, 0.8331, 0.6359], ["Ga", 0.9957, 0.9966, 0.6329], ["Ga", 0.1608, 0.3251, 0.6355], ["Ga", 0.3262, 0.6629, 0.6356], ["Ga", 0.3301, 0.1663, 0.6364], ["Ga", 0.4913, 0.4988, 0.6378], ["Ga", 0.6629, 0.8301, 0.6323], ["Ga", 0.4976, 0.9972, 0.6356], ["Ga", 0.6598, 0.3337, 0.6368], ["Ga", 0.8312, 0.6657, 0.6344], ["Ga", 0.8291, 0.1628, 0.6366], ["N", 0.1623, 0.6649, 0.6205], ["N", 0.3337, 0.002, 0.6214], ["N", 0.1637, 0.1624, 0.6203], ["N", 0.3256, 0.4959, 0.6218], ["N", 0.4948, 0.8291, 0.6204], ["N", 0.4947, 0.3345, 0.6217], ["N", 0.6608, 0.6602, 0.6211], ["N", 0.8303, 1.0, 0.6198], ["N", 0.6637, 0.1673, 0.6225], ["N", 0.8291, 0.4977, 0.6213], ["N", 0.9977, 0.8305, 0.6201], ["N", 0.9956, 0.3287, 0.6212], ["Ga", 0.1663, 0.6667, 0.5768], ["Ga", 0.3336, 0.0008, 0.5772], ["Ga", 0.1671, 0.1665, 0.5765], ["Ga", 0.3326, 0.4996, 0.5773], ["Ga", 0.4987, 0.8328, 0.5765], ["Ga", 0.4992, 0.3337, 0.5775], ["Ga", 0.6654, 0.6647, 0.5768], ["Ga", 0.8334, 0.0009, 0.5761], ["Ga", 0.6664, 0.167, 0.5775], ["Ga", 0.8326, 0.4995, 0.577], ["Ga", 0.0003, 0.8327, 0.5763], ["Ga", 0.9995, 0.3324, 0.577], ["N", 0.0, 0.5, 0.5622], ["N", 0.1667, 0.8333, 0.5622], ["N", 0.0, 0.0, 0.5622], ["N", 0.1667, 0.3333, 0.5622], ["N", 0.3333, 0.6667, 0.5622], ["N", 0.3333, 0.1667, 0.5622], ["N", 0.5, 0.5, 0.5622], ["N", 0.6667, 0.8333, 0.5622], ["N", 0.5, 0.0, 0.5622], ["N", 0.6667, 0.3333, 0.5622], ["N", 0.8333, 0.6667, 0.5622], ["N", 0.8333, 0.1667, 0.5622], ["Ga", 0.0, 0.5, 0.5179], ["Ga", 0.1667, 0.8333, 0.5179], ["Ga", 0.0, 0.0, 0.5179], ["Ga", 0.1667, 0.3333, 0.5179], ["Ga", 0.3333, 0.6667, 0.5179], ["Ga", 0.3333, 0.1667, 0.5179], ["Ga", 0.5, 0.5, 0.5179], ["Ga", 0.6667, 0.8333, 0.5179], ["Ga", 0.5, 0.0, 0.5179], ["Ga", 0.6667, 0.3333, 0.5179], ["Ga", 0.8333, 0.6667, 0.5179], ["Ga", 0.8333, 0.1667, 0.5179], ["N", 0.1667, 0.6667, 0.5034], ["N", 0.3333, 1.0, 0.5034], ["N", 0.1667, 0.1667, 0.5034], ["N", 0.3333, 0.5, 0.5034], ["N", 0.5, 0.8333, 0.5034], ["N", 0.5, 0.3333, 0.5034], ["N", 0.6667, 0.6667, 0.5034], ["N", 0.8333, 1.0, 0.5034], ["N", 0.6667, 0.1667, 0.5034], ["N", 0.8333, 0.5, 0.5034], ["N", 0.0, 0.8333, 0.5034], ["N", 1.0, 0.3333, 0.5034], ["Ga", 0.1667, 0.6667, 0.4591], ["Ga", 0.3333, 1.0, 0.4591], ["Ga", 0.1667, 0.1667, 0.4591], ["Ga", 0.3333, 0.5, 0.4591], ["Ga", 0.5, 0.8333, 0.4591], ["Ga", 0.5, 0.3333, 0.4591], ["Ga", 0.6667, 0.6667, 0.4591], ["Ga", 0.8333, 1.0, 0.4591], ["Ga", 0.6667, 0.1667, 0.4591], ["Ga", 0.8333, 0.5, 0.4591], ["Ga", 0.0, 0.8333, 0.4591], ["Ga", 1.0, 0.3333, 0.4591], ["N", 0.0, 0.5, 0.4446], ["N", 0.1667, 0.8333, 0.4446], ["N", 0.0, 0.0, 0.4446], ["N", 0.1667, 0.3333, 0.4446], ["N", 0.3333, 0.6667, 0.4446], ["N", 0.3333, 0.1667, 0.4446], ["N", 0.5, 0.5, 0.4446], ["N", 0.6667, 0.8333, 0.4446], ["N", 0.5, 0.0, 0.4446], ["N", 0.6667, 0.3333, 0.4446], ["N", 0.8333, 0.6667, 0.4446], ["N", 0.8333, 0.1667, 0.4446], ["Ga", 0.0, 0.5, 0.4002], ["Ga", 0.1667, 0.8333, 0.4002], ["Ga", 0.0, 0.0, 0.4002], ["Ga", 0.1667, 0.3333, 0.4002], ["Ga", 0.3333, 0.6667, 0.4002], ["Ga", 0.3333, 0.1667, 0.4002], ["Ga", 0.5, 0.5, 0.4002], ["Ga", 0.6667, 0.8333, 0.4002], ["Ga", 0.5, 0.0, 0.4002], ["Ga", 0.6667, 0.3333, 0.4002], ["Ga", 0.8333, 0.6667, 0.4002], ["Ga", 0.8333, 0.1667, 0.4002], ["N", 0.1667, 0.6667, 0.3857], ["N", 0.3333, 1.0, 0.3857], ["N", 0.1667, 0.1667, 0.3857], ["N", 0.3333, 0.5, 0.3857], ["N", 0.5, 0.8333, 0.3857], ["N", 0.5, 0.3333, 0.3857], ["N", 0.6667, 0.6667, 0.3857], ["N", 0.8333, 1.0, 0.3857], ["N", 0.6667, 0.1667, 0.3857], ["N", 0.8333, 0.5, 0.3857], ["N", 0.0, 0.8333, 0.3857], ["N", 1.0, 0.3333, 0.3857], ["H", 0.3333, 1.0, 0.3626], ["H", 0.1667, 0.1667, 0.3626], ["H", 0.3333, 0.5, 0.3626], ["H", 0.5, 0.8333, 0.3626], ["H", 0.6667, 0.6667, 0.3626], ["H", 0.6667, 0.1667, 0.3626], ["H", 0.8333, 0.5, 0.3626], ["H", 0.0, 0.8333, 0.3626], ["H", 1.0, 0.3333, 0.3626], ["Ga", 0.0036, 0.5014, 0.0019], ["Ga", 0.1744, 0.8412, 0.0008], ["Ga", 0.0034, 0.0103, 0.998], ["Ga", 0.1728, 0.3386, 0.9994], ["Ga", 0.3391, 0.6708, 0.0013], ["Ga", 0.3396, 0.1637, 0.9989], ["Ga", 0.4967, 0.4964, 0.0012], ["Ga", 0.6703, 0.8351, 0.0007], ["Ga", 0.504, 0.9969, 0.9984], ["Ga", 0.6716, 0.3376, 0.0006], ["Ga", 0.8417, 0.6714, 0.0017], ["Ga", 0.8373, 0.1708, 0.9991], ["N", 0.171, 0.6713, 0.0145], ["N", 0.3405, 0.0013, 0.015], ["N", 0.1736, 0.1698, 0.0127], ["N", 0.3347, 0.5022, 0.0158], ["N", 0.5063, 0.8352, 0.0156], ["N", 0.5023, 0.3319, 0.0151], ["N", 0.6696, 0.6653, 0.0135], ["N", 0.8364, 0.004, 0.0143], ["N", 0.669, 0.1676, 0.0133], ["N", 0.8369, 0.5038, 0.0156], ["N", 0.0067, 0.8439, 0.0144], ["N", 0.0047, 0.3354, 0.0149], ["Ga", 0.1675, 0.6675, 0.0588], ["Ga", 0.3348, 0.0005, 0.0588], ["Ga", 0.1678, 0.167, 0.0579], ["Ga", 0.3329, 0.4999, 0.0592], ["Ga", 0.5009, 0.8341, 0.0591], ["Ga", 0.5, 0.3326, 0.0589], ["Ga", 0.6667, 0.6663, 0.0586], ["Ga", 0.834, 0.001, 0.0585], ["Ga", 0.6667, 0.1661, 0.058], ["Ga", 0.8333, 0.5002, 0.0594], ["Ga", 0.0015, 0.8358, 0.0587], ["Ga", 0.0007, 0.3333, 0.0588], ["N", 0.0, 0.5, 0.0733], ["N", 0.1667, 0.8333, 0.0733], ["N", 0.0, 0.0, 0.0733], ["N", 0.1667, 0.3333, 0.0733], ["N", 0.3333, 0.6667, 0.0733], ["N", 0.3333, 0.1667, 0.0733], ["N", 0.5, 0.5, 0.0733], ["N", 0.6667, 0.8333, 0.0733], ["N", 0.5, 0.0, 0.0733], ["N", 0.6667, 0.3333, 0.0733], ["N", 0.8333, 0.6667, 0.0733], ["N", 0.8333, 0.1667, 0.0733], ["Ga", 0.0, 0.5, 0.1177], ["Ga", 0.1667, 0.8333, 0.1177], ["Ga", 0.0, 0.0, 0.1177], ["Ga", 0.1667, 0.3333, 0.1177], ["Ga", 0.3333, 0.6667, 0.1177], ["Ga", 0.3333, 0.1667, 0.1177], ["Ga", 0.5, 0.5, 0.1177], ["Ga", 0.6667, 0.8333, 0.1177], ["Ga", 0.5, 0.0, 0.1177], ["Ga", 0.6667, 0.3333, 0.1177], ["Ga", 0.8333, 0.6667, 0.1177], ["Ga", 0.8333, 0.1667, 0.1177], ["N", 0.1667, 0.6667, 0.1322], ["N", 0.3333, 1.0, 0.1322], ["N", 0.1667, 0.1667, 0.1322], ["N", 0.3333, 0.5, 0.1322], ["N", 0.5, 0.8333, 0.1322], ["N", 0.5, 0.3333, 0.1322], ["N", 0.6667, 0.6667, 0.1322], ["N", 0.8333, 1.0, 0.1322], ["N", 0.6667, 0.1667, 0.1322], ["N", 0.8333, 0.5, 0.1322], ["N", 0.0, 0.8333, 0.1322], ["N", 1.0, 0.3333, 0.1322], ["Ga", 0.1667, 0.6667, 0.1765], ["Ga", 0.3333, 1.0, 0.1765], ["Ga", 0.1667, 0.1667, 0.1765], ["Ga", 0.3333, 0.5, 0.1765], ["Ga", 0.5, 0.8333, 0.1765], ["Ga", 0.5, 0.3333, 0.1765], ["Ga", 0.6667, 0.6667, 0.1765], ["Ga", 0.8333, 1.0, 0.1765], ["Ga", 0.6667, 0.1667, 0.1765], ["Ga", 0.8333, 0.5, 0.1765], ["Ga", 0.0, 0.8333, 0.1765], ["Ga", 1.0, 0.3333, 0.1765], ["N", 0.0, 0.5, 0.191], ["N", 0.1667, 0.8333, 0.191], ["N", 0.0, 0.0, 0.191], ["N", 0.1667, 0.3333, 0.191], ["N", 0.3333, 0.6667, 0.191], ["N", 0.3333, 0.1667, 0.191], ["N", 0.5, 0.5, 0.191], ["N", 0.6667, 0.8333, 0.191], ["N", 0.5, 0.0, 0.191], ["N", 0.6667, 0.3333, 0.191], ["N", 0.8333, 0.6667, 0.191], ["N", 0.8333, 0.1667, 0.191], ["Ga", 0.0, 0.5, 0.2353], ["Ga", 0.1667, 0.8333, 0.2353], ["Ga", 0.0, 0.0, 0.2353], ["Ga", 0.1667, 0.3333, 0.2353], ["Ga", 0.3333, 0.6667, 0.2353], ["Ga", 0.3333, 0.1667, 0.2353], ["Ga", 0.5, 0.5, 0.2353], ["Ga", 0.6667, 0.8333, 0.2353], ["Ga", 0.5, 0.0, 0.2353], ["Ga", 0.6667, 0.3333, 0.2353], ["Ga", 0.8333, 0.6667, 0.2353], ["Ga", 0.8333, 0.1667, 0.2353], ["N", 0.1667, 0.6667, 0.2498], ["N", 0.3333, 1.0, 0.2498], ["N", 0.1667, 0.1667, 0.2498], ["N", 0.3333, 0.5, 0.2498], ["N", 0.5, 0.8333, 0.2498], ["N", 0.5, 0.3333, 0.2498], ["N", 0.6667, 0.6667, 0.2498], ["N", 0.8333, 1.0, 0.2498], ["N", 0.6667, 0.1667, 0.2498], ["N", 0.8333, 0.5, 0.2498], ["N", 0.0, 0.8333, 0.2498], ["N", 1.0, 0.3333, 0.2498], ["H", 0.3333, 1.0, 0.2729], ["H", 0.1667, 0.1667, 0.2729], ["H", 0.3333, 0.5, 0.2729], ["H", 0.5, 0.8333, 0.2729], ["H", 0.6667, 0.6667, 0.2729], ["H", 0.6667, 0.1667, 0.2729], ["H", 0.8333, 0.5, 0.2729], ["H", 0.0, 0.8333, 0.2729], ["H", 1.0, 0.3333, 0.2729], ["Al", 0.1158, 0.8132, 0.7416], ["O", 0.4504, 0.4764, 0.7376], ["Hf", 0.7777, 0.0893, 0.8212], ["Hf", 0.7053, 0.236, 0.758], ["O", 0.1042, 0.1912, 0.9014], ["O", 0.0064, 0.1742, 0.7283], ["Al", 0.328, 0.8314, 0.6915], ["Al", 0.5783, 0.565, 0.8978], ["Al", 0.1885, 0.4938, 0.7706], ["O", 0.2657, 0.3576, 0.8565], ["O", 0.7786, 0.4893, 0.8676], ["O", 0.9812, 0.3136, 0.9095], ["O", 0.819, 0.1468, 0.6791], ["O", 0.6811, 0.5133, 0.7247], ["O", 0.458, 0.4952, 0.6798], ["O", 0.6997, 0.264, 0.9009], ["Hf", 0.2003, 0.6519, 0.883], ["O", 0.0883, 0.4697, 0.8597], ["O", 0.3522, 0.6575, 0.7607], ["O", 0.6695, 0.3553, 0.9588], ["O", 0.8421, 0.6819, 0.6772], ["O", 0.6476, 0.3633, 0.678], ["O", 0.1741, 0.4686, 0.726], ["O", 0.6065, 0.0577, 0.8435], ["O", 0.7557, 0.6726, 0.9065], ["O", 0.4327, 0.3341, 0.7906], ["Hf", 0.737, 0.3889, 0.8275], ["O", 0.976, 0.6388, 0.7346], ["Al", 0.0239, 0.2121, 0.9367], ["O", 0.0813, 0.7779, 0.7814], ["O", 0.9861, 0.9752, 0.6748], ["Hf", 0.6692, 0.9742, 0.7033], ["O", 0.6135, 0.199, 0.7991], ["Hf", 0.4346, 0.4064, 0.8337], ["O", 0.4967, 0.7942, 0.7189], ["Hf", 0.8458, 0.3471, 0.9302], ["Al", 0.1376, 0.3618, 0.8823], ["O", 0.7891, 0.887, 0.7246], ["Al", 0.0342, 0.467, 0.8207], ["O", 0.4331, 0.0824, 0.9021], ["Hf", 0.4828, 0.9428, 0.8785], ["O", 0.8302, 0.1629, 0.7764], ["O", 0.1106, 0.7517, 0.8575], ["Al", 0.4343, 0.8515, 0.7511], ["O", 0.1834, 0.8455, 0.9579], ["Al", 0.5476, 0.2568, 0.8876], ["O", 0.9358, 0.5618, 0.8187], ["O", 0.3678, 0.6634, 0.9608], ["O", 0.2204, 0.5728, 0.8106], ["Al", 0.8342, 0.8309, 0.6907], ["O", 0.4817, 0.9487, 0.9579], ["O", 0.3244, 0.0408, 0.7892], ["Al", 0.5185, 0.799, 0.9375], ["Al", 0.3555, 0.9736, 0.9366], ["Al", 0.3727, 0.1887, 0.7672], ["O", 0.4957, 0.6298, 0.9203], ["Al", 0.9996, 0.178, 0.7694], ["O", 0.4562, 0.8947, 0.79], ["Hf", 0.8446, 0.8364, 0.9353], ["O", 0.9862, 0.5203, 0.961], ["O", 0.7669, 0.7193, 0.776], ["O", 0.2817, 0.1937, 0.7349], ["O", 0.5235, 0.2892, 0.8497], ["O", 0.1904, 0.8434, 0.6762], ["Al", 0.3339, 0.5084, 0.9399], ["Hf", 0.0336, 0.0401, 0.8695], ["Hf", 0.9138, 0.6811, 0.8756], ["O", 0.2887, 0.8485, 0.7309], ["O", 0.383, 0.7433, 0.8577], ["Hf", 0.484, 0.3483, 0.7063], ["O", 0.9021, 0.0848, 0.8513], ["Hf", 0.4184, 0.7167, 0.8127], ["O", 0.5994, 0.9065, 0.9055], ["O", 0.9858, 0.8921, 0.9017], ["O", 0.0392, 0.9177, 0.7318], ["Hf", 0.7105, 0.7196, 0.8228], ["O", 0.2375, 0.5103, 0.907], ["O", 0.3158, 0.8234, 0.9102], ["O", 0.8369, 0.3409, 0.7232], ["O", 0.1734, 0.3498, 0.9574], ["O", 0.8959, 0.7172, 0.9599], ["O", 0.1261, 0.2827, 0.6767], ["O", 0.3489, 0.9508, 0.8406], ["O", 0.8957, 0.8104, 0.8444], ["Hf", 0.9998, 0.3303, 0.703], ["O", 0.6898, 0.8361, 0.6733], ["Hf", 0.1668, 0.8938, 0.8219], ["O", 0.5302, 0.2569, 0.7438], ["Al", 0.0354, 0.6863, 0.9457], ["O", 0.5689, 0.5881, 0.8588], ["O", 0.0223, 0.475, 0.7764], ["Hf", 0.3781, 0.5838, 0.7145], ["O", 0.7654, 0.443, 0.7742], ["O", 0.6781, 0.8314, 0.9586], ["O", 0.5189, 0.3814, 0.9082], ["O", 0.9756, 0.4735, 0.6758], ["O", 0.5966, 0.0353, 0.7391], ["Al", 0.9509, 0.5849, 0.7771], ["Al", 0.4692, 0.0421, 0.8118], ["O", 0.9487, 0.0112, 0.7833], ["Hf", 0.1331, 0.1191, 0.7044], ["O", 0.013, 0.6249, 0.9088], ["Al", 0.8853, 0.8803, 0.7566], ["O", 0.1626, 0.052, 0.8392], ["O", 0.3785, 0.1475, 0.9576], ["O", 0.3222, 0.1894, 0.6781], ["O", 0.6528, 0.8613, 0.8192], ["O", 0.8652, 0.206, 0.958], ["O", 0.4943, 0.59, 0.8035], ["O", 0.4448, 0.4384, 0.9615], ["O", 0.4991, 0.9651, 0.6773], ["O", 0.9806, 0.0353, 0.9557], ["Al", 0.5017, 0.3256, 0.9464], ["O", 0.8672, 0.3036, 0.8272], ["Hf", 0.838, 0.5159, 0.7027], ["Hf", 0.6081, 0.5031, 0.7688], ["O", 0.315, 0.669, 0.6776], ["O", 0.6624, 0.5161, 0.8146], ["O", 0.1461, 0.3245, 0.7816]]}, "definitions": "The barrier for holes is the channel's valence edge less the insulator's, and that for electrons is the insulator's conduction edge less the channel's. By our own rule, the glass's valence edge passes over one filled level for every 20 anions, which in oxides usually puts it 0.2 to 0.7 eV under the highest, and with nitrogen can put it further. Its conduction edge passes over up to as many empty levels that are spread over fewer than ten atoms.", "run_times": ["r²SCAN and HSE06 on the channel's crystal (4 atoms): 11 s on 16 vCPUs (Intel Xeon).", "melt, quench and vibrations of the glass with PET-MAD, 6 runs (110 atoms): 1,183 to 3,055 s each on 4 vCPUs (AMD EPYC, Intel Xeon).", "r²SCAN relaxation of the glass in the DFT code, 6 runs (110 atoms): 103 to 421 s each on 16 vCPUs (AMD EPYC, Intel Xeon).", "levels of the glass in the DFT code, once with HSE06 and twice with dielectric-dependent PBE0, 6 runs (110 atoms): 289 to 497 s each on 16 vCPUs (AMD EPYC).", "melt and quench of the insulator on the channel with PET-MAD, 10 runs (287 atoms): 749 to 2,307 s each on 16 vCPUs (AMD EPYC, Intel Xeon).", "r²SCAN relaxation of the stack in the DFT code, 10 runs (377 atoms): 410 to 819 s each on 16 vCPUs (AMD EPYC, Intel Xeon)."]}